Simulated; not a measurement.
{"formula": "Ba2MgSe3", "space_group": "Pnma", "property": "band gap", "method": {"name": "HSE06, without phonons or spin–orbit coupling, but for the values that name the coupling", "program": "dft", "known_error": "In our tests on 150 semiconductors to which it gave 1 to 4 eV, HSE06 missed the measured gap by 0.3 eV on average, and was up to about 1 eV too narrow in ionic ones."}, "notes": ["The change that spin–orbit coupling makes to the gap is from HSE06 made self-consistent with it.", "In our tests on 16 gaps under 4 eV, HSE06 with the coupling was 0.2 eV narrower than measured on average, and it can be 1 eV narrower in an ionic crystal."], "values": {"band_gap_eV": 2.85, "gap_type": "direct", "valence_top_at": "Γ", "conduction_bottom_at": "Γ", "least_direct_gap_eV": 2.85, "band_gap_with_spin_orbit_eV": 2.73, "least_direct_gap_with_spin_orbit_eV": 2.73}, "structure": {"cell": {"a": 9.201, "b": 4.477, "c": 17.824}, "sites": [["Ba", "4c", 0.08, 0.25, 0.2137], ["Ba", "4c", 0.2363, 0.25, 0.9563], ["Mg", "4c", 0.1247, 0.25, 0.6319], ["Se", "4c", 0.0066, 0.25, 0.4018], ["Se", "4c", 0.1822, 0.25, 0.7728], ["Se", "4c", 0.3762, 0.25, 0.5723]], "relaxed_in": "r²SCAN+rVV10", "starting_structure": "a calculated one from the Alexandria database"}, "ground_state": {"method": "r²SCAN+rVV10", "program": "dft", "energy_above_hull_meV_per_atom": 0, "band_gap_eV": 2.38, "magnetic_order": "none"}, "run_times": {"this_property": ["HSE06 single point with band energies (24 atoms, 18 k-points, bands at 6 k-points): 37 s on 32 vCPUs (AMD EPYC).", "HSE06 single point with band energies (24 atoms, 6 k-points, bands at 6 k-points): 41 s on 16 vCPUs (AMD EPYC).", "r²SCAN+SOC single point with band energies (24 atoms, 12 k-points, with a search for the band edges over many further k-points): 34 s on 16 vCPUs (AMD EPYC).", "HSE06+SOC single point (24 atoms, 6 k-points): 83 s on 32 vCPUs (AMD EPYC).", "r²SCAN single point (24 atoms, 12 k-points): 17 s on 4 vCPUs (AMD EPYC).", "r²SCAN single point (24 atoms, 56 k-points): 18 s on 16 vCPUs (AMD EPYC).", "r²SCAN single point with band energies (24 atoms, 12 k-points, bands at 32 k-points): 19 s on 16 vCPUs (AMD EPYC).", "r²SCAN single point with band energies (24 atoms, 12 k-points, bands at 4 k-points): 27 s on 4 vCPUs (AMD EPYC).", "Together these used 97 vCPU-minutes."]}}